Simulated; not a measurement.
{"formula": "BaCuP2O7", "space_group": "P-1", "property": "lattice thermal conductivity", "of": {"temperature_K": 600}, "method": {"name": "the phonons' Boltzmann equation with three-phonon, four-phonon and isotope scattering but none by spins, and wave-like tunnelling between branches, on forces from r²SCAN", "program": "The DFT code, phono3py 4.13 and FourPhonon 1.3, with our own scripts for the force constants", "known_error": "In our test of r²SCAN near 300 K on 7 crystals with such strongly damped phonons, it was typically a factor of 1.4 from the measured value, and mostly too low. None of those was a metal or a magnet, or held hydrogen."}, "notes": ["The conductivity is a mean over directions, for the perfect lattice as it is at 0 K, whether or not that survives to this temperature.", "The force constants were fitted to the forces in 70 randomly displaced supercells, with Born charges found by perturbation theory with PBEsol+U, on the crystal as relaxed in that, with a U of 7 eV on Cu.", "The forces are those of the antiferromagnetic state that was calculated, at 0 K. Heat that the spins carry is left out, and so is their scattering of phonons. That scattering would lower the lattice's part, above all where the spins are disordered. In our test at 300 K, MnF₂, MnO and MnTe, and NiO and Fe₂O₃ with a U, came out at 0.7 to 1.4 times their measured conductivities, but Cr₂O₃ at 3.4 times.", "The strongest bonds set the cubic forces' share, which says little of a loosely held atom.", "The carriers' medians are weighted by the heat that each mode carries, and that of the free path needn't be the product of the other two. These medians follow whichever modes still carry the heat, so more scattering can raise them.", "The carriers' speed along a direction is only its part that way, and the figures that name no direction are of the mean.", "Branches are counted from the lowest at each wavevector.", "The phonons' mesh has 315 wavevectors, and a listed mode's share of the heat is that of all its equivalent wavevectors together. The modes nearest Γ also stand for the longer waves that the mesh misses, so their shares, and those of the lowest frequencies, depend on the mesh. The four-phonon rates are sampled at random, so the lifetime and share of a mode that is scattered mostly that way can be far off.", "Tunnelling between branches is in the conductivity, and is left out of the shares of the heat and of the medians.", "The grains' walls are taken to scatter every phonon. The values by axis within one grain have the bulk crystal's tunnelling.", "The heat capacity and the diffusivity too are the vibrations' alone.", "Wavevectors q are in the reciprocal axes of the conventional cell.", "The remaining notes are on the crystal's structure and ground state.", "r²SCAN can choose the wrong magnetic order, or give one to a crystal that really has none."], "caution": "Some of these results are doubtful; see the notes after them.", "structure": {"cell": {"a": 5.225, "b": 7.424, "c": 7.598, "alpha": 103.07, "beta": 91.39, "gamma": 95.76}, "sites": [["Ba", "2i", 0.1943, 0.2764, 0.4267], ["Cu", "2i", 0.18, 0.1441, 0.9017], ["P", "2i", 0.2886, 0.6885, 0.902], ["P", "2i", 0.3108, 0.7662, 0.283], ["O", "2i", 0.0874, 0.888, 0.295], ["O", "2i", 0.0911, 0.8326, 0.9163], ["O", "2i", 0.2183, 0.5234, 0.75], ["O", "2i", 0.274, 0.6205, 0.0898], ["O", "2i", 0.2986, 0.6563, 0.4275], ["O", "2i", 0.4279, 0.1189, 0.711], ["O", "2i", 0.4365, 0.2191, 0.1012]], "relaxed_in": "r²SCAN", "starting_structure": "a measured one from the Crystallography Open Database"}, "values": {"conductivity_W_per_m_K": 1.3, "conductivity_by_axis_W_per_m_K": {"a": 2.0, "b": 0.73, "c": 1.1}, "isotopically_pure_conductivity_W_per_m_K": 1.3, "conductivity_in_100_nm_grains_W_per_m_K": 1.2, "conductivity_by_axis_within_one_100_nm_grain_W_per_m_K": {"a": 1.9, "b": 0.65, "c": 0.99}, "frequency_below_which_heat_is_carried_in_100_nm_grains_cm-1": {"50%": 61, "90%": 561}, "percent_of_heat_by_the_lowest_three_branches_in_100_nm_grains": 55, "lattice_thermal_diffusivity_mm2_per_s": 0.45, "isochoric_heat_capacity_MJ_per_m3_K": 2.78, "heat_carriers": {"median_free_path_nm": 4.9, "median_speed_km_per_s": 2.3, "median_lifetime_ps": 1.9, "percent_of_heat_capacity_that_carries_half_the_heat": 0.93}, "heat_carriers_along_the_best_direction": {"median_speed_km_per_s": 1.9, "median_lifetime_ps": 1.2, "percent_of_heat_capacity_that_carries_half_the_heat": 1.7}, "heat_carriers_along_the_worst_direction": {"median_speed_km_per_s": 1.7, "median_lifetime_ps": 4.3, "percent_of_heat_capacity_that_carries_half_the_heat": 0.18}, "frequency_below_which_heat_is_carried_cm-1": {"50%": 57, "90%": 518}, "percent_of_heat_by_frequency_cm-1": {"0 to 200": 82, "200 to 400": 7, "400 to 600": 4, "600 to 800": 0, "800 to 1000": 1, "1000 to 1200": 6}, "percent_of_heat_by_branch": {"1": 20, "2": 18, "3": 22, "4": 3, "5": 2, "6": 2, "7 to 66": 33}, "modes_that_carry_the_most_heat": [{"branch": 3, "at": "q = (1/9, −1/7, 0)", "equivalent_wavevectors": 2, "frequency_cm-1": 50, "speed_km_per_s": 5.6, "lifetime_ps": 5.6, "percent_of_heat": 3.0}, {"branch": 3, "at": "q = (0, 0, 1/5)", "equivalent_wavevectors": 2, "frequency_cm-1": 50, "speed_km_per_s": 5.0, "lifetime_ps": 4.7, "percent_of_heat": 2.8}, {"branch": 1, "at": "q = (1/9, 0, 0)", "equivalent_wavevectors": 2, "frequency_cm-1": 17, "speed_km_per_s": 2.4, "lifetime_ps": 26, "percent_of_heat": 2.7}, {"branch": 1, "at": "q = (0, 1/7, 0)", "equivalent_wavevectors": 2, "frequency_cm-1": 14, "speed_km_per_s": 2.0, "lifetime_ps": 37, "percent_of_heat": 2.6}, {"branch": 3, "at": "q = (1/9, 0, 0)", "equivalent_wavevectors": 2, "frequency_cm-1": 48, "speed_km_per_s": 5.8, "lifetime_ps": 4.2, "percent_of_heat": 2.6}, {"branch": 3, "at": "q = (0, 1/7, −1/5)", "equivalent_wavevectors": 2, "frequency_cm-1": 49, "speed_km_per_s": 5.1, "lifetime_ps": 4.5, "percent_of_heat": 2.6}, {"branch": 3, "at": "q = (0, 1/7, 0)", "equivalent_wavevectors": 2, "frequency_cm-1": 27, "speed_km_per_s": 4.0, "lifetime_ps": 7.7, "percent_of_heat": 2.0}, {"branch": 2, "at": "q = (0, 1/7, 0)", "equivalent_wavevectors": 2, "frequency_cm-1": 16, "speed_km_per_s": 2.4, "lifetime_ps": 20, "percent_of_heat": 1.9}], "heat_capacity_weighted_anharmonic_linewidth_percent_of_frequency": 5.2, "cubic_forces_at_classical_thermal_displacements_percent_of_harmonic": 19, "four_phonon_percent_of_heat_carrying_phonons_scattering": 27, "tunnelling_percent_of_conductivity": 33}, "ground_state": {"method": "r²SCAN", "program": "dft", "energy_above_hull_meV_per_atom": 0, "magnetic_order": "antiferromagnetic"}, "notes_on_the_results": {"notes": ["The conductivity would be 32% higher without four-phonon scattering, and 1% lower in the relaxation-time approximation.", "Our own correction for the longest sound waves, which phono3py's mesh samples poorly, gives 9% of the conductivity.", "Tunnelling isn't calculated again for the mean values without four-phonon scattering, with one isotope of each element and in grains, but is held at 0.42 W/(m K).", "By the fitted force constants, the lowest optical mode at Γ is 61 cm⁻¹, moving the atoms mostly along a, with 59% of its kinetic energy on Ba, 21% on O and 12% on Cu; and the lowest mode of the waves that double the cell, at q = (0, 1/2, 0), is 34 cm⁻¹, moving the atoms mostly along a, with 50% of its kinetic energy on Ba, 24% on O, 14% on P and 13% on Cu. Under 40 cm⁻¹ the fit can be off by tens of cm⁻¹, and can hide a weak instability.", "At 600 K its phonons are strongly damped. Heat then also shifts their frequencies, which is left out, and can change the value by a third or more.", "A separate calculation of its harmonic spectrum, by frozen waves, found no imaginary mode at its own wavevectors.", "The remaining notes are on the crystal's structure and ground state.", "Without a U, the gap in r²SCAN of a compound with moments on an open d shell can be several times too narrow."]}, "run_times": {"this_property": ["Drawing of randomly displaced supercells: 5 s on 4 vCPUs (AMD EPYC).", "r²SCAN single point, 74 runs (spin-polarised): from 39 s (132 atoms, 4 k-points) to 4.1 min (220 atoms, 2×2×2 k-mesh) on 16 vCPUs, summing to 1.9 h.", "PBEsol+U single point, 3 runs (44 atoms, spin-polarised): from 12 s (18 k-points) to 58 s (80 k-points) on 16 vCPUs (AMD EPYC), summing to 85 s.", "PBEsol+U search for the lowest filling of the orbitals (44 atoms, 8 k-points, spin-polarised, light settings): 83 s on 4 vCPUs (Intel Xeon).", "PBEsol+U relaxation (44 atoms, 18 k-points, spin-polarised, 6 steps): 24 s on 16 vCPUs (AMD EPYC).", "PBEsol+U single point with band energies, 2 runs (44 atoms, 80 k-points, spin-polarised): 66 s (bands at 30 k-points) and 2.4 min (bands at 76 k-points) on 16 vCPUs (AMD EPYC).", "PBEsol+U DFPT permittivity and Born charges with their ground state (44 atoms, 36 k-points, 4×4×4 k-mesh for the field's response in a reduced basis, spin-polarised): 11 min on 32 vCPUs (AMD EPYC).", "phono3py and FourPhonon, phonon Boltzmann transport with three-phonon scattering and randomly sampled four-phonon processes, after a fit of force constants to given forces (22 atoms, 315 three-phonon q-points): 21 min on 16 vCPUs (AMD EPYC).", "Together these used 44 vCPU-hours."]}}